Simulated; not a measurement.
{"formula": "Ba2MgTe3O12", "space_group": "R-3m", "property": "band gap under pressure", "method": {"name": "r²SCAN, from cells of slightly less and more volume with the shape and atoms relaxed, at 0 K", "program": "dft", "known_error": "In our tests of r²SCAN on nine mostly stiff crystals without moments, the gap's dE/d ln V was on average 1.0 eV from the measured one and its dE/dP 7 meV per GPa, though a soft crystal's error per GPa can be many times that."}, "notes": ["The slopes leave out spin–orbit coupling, which can change them.", "The remaining notes are on the crystal's structure and ground state.", "The gap in r²SCAN is typically 20 to 30% too narrow, by our tests."], "values": {"gap_slope_with_pressure_meV_per_GPa": 64.1, "gap_slope_with_log_volume_eV": -5.44, "least_direct_gap_slope_with_log_volume_eV": -5.79, "hydrostatic_bulk_modulus_GPa": 84.9}, "structure": {"cell": {"a": 7.28, "c": 17.138}, "sites": [["Ba", "6c", 0, 0, 0.3505], ["Mg", "3a", 0, 0, 0], ["Te", "9d", 0.5, 0, 0.5], ["O", "18h", 0.1307, 0.8693, 0.1916], ["O", "18h", 0.1389, 0.8611, 0.9392]], "relaxed_in": "r²SCAN", "starting_structure": "a calculated one from the Alexandria database"}, "ground_state": {"method": "r²SCAN", "program": "dft", "energy_above_hull_meV_per_atom": 55, "band_gap_eV": 2.48, "band_gap_with_spin_orbit_eV": 2.49, "magnetic_order": "none"}, "notes_on_the_results": {"notes": ["With 2% less and more volume (steps of 0.02 in ln V), and the shape and atoms relaxed, the pressure changes by +1.82 and −1.58 GPa, which is a bulk modulus of 84.9 GPa. Each 1% of volume changes a by 0.30% and c by 0.41%.", "The r²SCAN gap changes by +112 meV when squeezed and by −106 meV when stretched, so dE/d ln V is −5.44 eV and dE/dP is 64.1 meV per GPa.", "The least direct gap changes by +121 meV when squeezed and by −111 meV when stretched, so its dE/d ln V is −5.79 eV and its dE/dP is 68.3 meV per GPa."]}, "run_times": {"this_property": ["r²SCAN relaxation in a fixed cell, 5 runs (18 atoms, 175 k-points): from 10 s (2 steps) to 16 s (6 steps) on 16 vCPUs (AMD EPYC), summing to 68 s.", "r²SCAN single point with band energies, 3 runs (18 atoms, 50 k-points, bands at 15 k-points): 12 to 15 s each on 4 vCPUs (AMD EPYC), summing to 39 s.", "Together these used 21 vCPU-minutes."]}}